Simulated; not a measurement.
{"series": "Light impurities in ScAl, between the sites", "what_changes": "the guest", "about": "These values are gathered from the members' own records, and the series may have further members that aren't given here. A pair of members is compared in the methods that have both. The methods disagree on it if two put it in opposite orders, each by more than any stated margin, and it's otherwise too close to tell if one is within that margin. Signs are counted likewise. A percentage is null where the mean size is within the margin. Agreement between methods doesn't show that they're right.", "quantities": [{"quantity": "the static solution energy from the guest's element, in eV", "methods_and_checks": ["Calculated in VASP, in an ideal crystal, at r²SCAN's structures, which began from learned potentials' searches. The other methods are single points. We found no sound measurement for this sort of guest and host, so these values are unchecked."], "members": [{"member": "H", "note": "The guest's element is taken as H₂ gas.", "r²SCAN": 0.23, "r²SCAN+rVV10": 0.19, "PBEsol": 0.08, "RPBE": 0.39}, {"member": "He", "note": "The guest's element is taken as He gas.", "r²SCAN": 2.93, "r²SCAN+rVV10": 2.91, "PBEsol": 2.76, "RPBE": 2.99}, {"member": "B", "note": "The guest's element is taken as α-rhombohedral B.", "r²SCAN": 0.96, "r²SCAN+rVV10": 0.99, "PBEsol": 1.1, "RPBE": 0.87}, {"member": "O", "note": "The guest's element is taken as O₂ gas.", "r²SCAN": -4.93, "r²SCAN+rVV10": -5.04, "PBEsol": -4.75, "RPBE": -4.09}, {"member": "F", "note": "The guest's element is taken as F₂ gas.", "r²SCAN": -3.13, "r²SCAN+rVV10": -3.22, "PBEsol": -2.92, "RPBE": -2.52}, {"member": "S", "note": "The guest's element is taken as S₂ gas, which is not its standard state.", "r²SCAN": -1.06, "r²SCAN+rVV10": -1.22, "PBEsol": -1.22, "RPBE": -0.69}, {"member": "Cl", "note": "The guest's element is taken as Cl₂ gas.", "r²SCAN": 0.85, "r²SCAN+rVV10": 0.68, "PBEsol": 0.72, "RPBE": 1.26}, {"member": "Ar", "note": "The guest's element is taken as Ar gas.", "r²SCAN": 7.5, "r²SCAN+rVV10": 7.34, "PBEsol": 7.01, "RPBE": 7.6}, {"member": "I", "note": "The guest's element is taken as I₂ gas, which is not its standard state. In its lowest form the guest has taken a host atom's site, and pushed that atom out. In the lowest interstitial at least one of the host's atoms has left its own site, which may take a high barrier. The values assume that such an atom stays near, though it may go off altogether and leave the guest with a vacancy. Its own record lists a doubt.", "r²SCAN": 4.82, "r²SCAN+rVV10": 4.62, "PBEsol": 4.36, "RPBE": 4.65}], "agreement": {"margin": 0.03, "all methods": {"on_each_member's_sign": {"agree": 9, "disagree": 0}, "on_each_pair's_order": {"agree": 35, "disagree": 1}}, "r²SCAN+rVV10 against r²SCAN": {"on_each_member's_sign": {"agree": 9, "disagree": 0}, "on_each_pair's_order": {"agree": 36, "disagree": 0}, "mean_difference": -0.102, "mean_absolute_difference_as_percent_of_the_mean_size": 3.7, "mean_absolute_difference_in_changes_between_members_as_percent_of_their_mean_size": 2.0}, "PBEsol against r²SCAN": {"on_each_member's_sign": {"agree": 9, "disagree": 0}, "on_each_pair's_order": {"agree": 36, "disagree": 0}, "mean_difference": -0.114, "mean_absolute_difference_as_percent_of_the_mean_size": 7.9, "mean_absolute_difference_in_changes_between_members_as_percent_of_their_mean_size": 6.5}, "RPBE against r²SCAN": {"on_each_member's_sign": {"agree": 9, "disagree": 0}, "on_each_pair's_order": {"agree": 35, "disagree": 1}, "mean_difference": 0.254, "mean_absolute_difference_as_percent_of_the_mean_size": 10.6, "mean_absolute_difference_in_changes_between_members_as_percent_of_their_mean_size": 8.6}}}, {"quantity": "the static migration barrier in the easiest direction, in eV", "methods_and_checks": [{"for": ["H"], "about": "Calculated in VASP, in an ideal crystal, at r²SCAN's structures, which began from learned potentials' searches. The other methods are single points. A check against measurements of hydrogen in compounds had too few cases for a verdict."}, {"for": ["He", "F", "S", "Cl", "Ar", "I"], "about": "Calculated in VASP, in an ideal crystal, at r²SCAN's structures, which began from learned potentials' searches. The other methods are single points. We found no sound measurement for this sort of guest and host, so these values are unchecked."}, {"for": ["B", "O"], "about": "Calculated in VASP, in an ideal crystal, at r²SCAN's structures, which began from learned potentials' searches. The other methods are single points. A check against measurements of B, C, N or O in compounds had too few cases for a verdict."}], "members": [{"member": "H", "r²SCAN": 0.27, "r²SCAN+rVV10": 0.28, "PBEsol": 0.27, "RPBE": 0.21}, {"member": "He", "note": "With vacancies in equilibrium, r²SCAN has at most about 10^-3 of the guests as interstitials at 400 °C.", "r²SCAN": 0.4, "r²SCAN+rVV10": 0.42, "PBEsol": 0.38, "RPBE": 0.27}, {"member": "B", "note": "Its own record lists a doubt.", "r²SCAN": 0.74, "r²SCAN+rVV10": 0.73, "PBEsol": 0.66, "RPBE": 0.71}, {"member": "O", "r²SCAN": 2.31, "r²SCAN+rVV10": 2.35, "PBEsol": 2.17, "RPBE": 1.86}, {"member": "F", "r²SCAN": 1.06, "r²SCAN+rVV10": 1.09, "PBEsol": 1.05, "RPBE": 0.86}, {"member": "S", "note": "With vacancies in equilibrium, r²SCAN has at most about 10^-1 of the guests as interstitials at 400 °C. Its own record lists a doubt.", "r²SCAN": 1.12, "r²SCAN+rVV10": 1.12, "PBEsol": 0.98, "RPBE": 0.98}, {"member": "Cl", "note": "With vacancies in equilibrium, r²SCAN has at most about 10^-5 of the guests as interstitials at 400 °C.", "r²SCAN": 1.43, "r²SCAN+rVV10": 1.45, "PBEsol": 1.34, "RPBE": 1.16}, {"member": "Ar", "note": "With vacancies in equilibrium, r²SCAN has at most about 10^-19 of the guests as interstitials at 400 °C. Its own record lists a doubt.", "r²SCAN": 0.72, "r²SCAN+rVV10": 0.75, "PBEsol": 0.75, "RPBE": 0.49}, {"member": "I", "note": "In its lowest form the guest has taken a host atom's site, and pushed that atom out. In the lowest interstitial at least one of the host's atoms has left its own site, which may take a high barrier. The values assume that such an atom stays near, though it may go off altogether and leave the guest with a vacancy. With vacancies in equilibrium, r²SCAN has at most about 10^-17 of the guests as interstitials at 400 °C. Its own record lists a doubt.", "r²SCAN": 0.64, "r²SCAN+rVV10": 0.65, "PBEsol": 0.56, "RPBE": 0.61}], "agreement": {"margin": 0.03, "all methods": {"on_each_member's_sign": {"agree": 9, "disagree": 0}, "on_each_pair's_order": {"agree": 33, "disagree": 3}}, "r²SCAN+rVV10 against r²SCAN": {"on_each_member's_sign": {"agree": 9, "disagree": 0}, "on_each_pair's_order": {"agree": 34, "disagree": 0, "too_close_to_tell": 2}, "mean_difference": 0.0167, "mean_absolute_difference_as_percent_of_the_mean_size": 2.0, "mean_absolute_difference_in_changes_between_members_as_percent_of_their_mean_size": 2.7}, "PBEsol against r²SCAN": {"on_each_member's_sign": {"agree": 9, "disagree": 0}, "on_each_pair's_order": {"agree": 34, "disagree": 1, "too_close_to_tell": 1}, "mean_difference": -0.0589, "mean_absolute_difference_as_percent_of_the_mean_size": 6.8, "mean_absolute_difference_in_changes_between_members_as_percent_of_their_mean_size": 10.5}, "RPBE against r²SCAN": {"on_each_member's_sign": {"agree": 9, "disagree": 0}, "on_each_pair's_order": {"agree": 34, "disagree": 1, "too_close_to_tell": 1}, "mean_difference": -0.171, "mean_absolute_difference_as_percent_of_the_mean_size": 17.7, "mean_absolute_difference_in_changes_between_members_as_percent_of_their_mean_size": 22.4}}}, {"quantity": "log₁₀ of a lone interstitial's diffusivity in m²/s, in the fastest direction at 400 °C, by transition-state theory with the guest's own vibrations", "methods_and_checks": [{"for": ["H"], "about": "Calculated in VASP, in an ideal crystal, at r²SCAN's structures, which began from learned potentials' searches. The other methods are single points. A check against measurements of hydrogen in compounds had too few cases for a verdict."}, {"for": ["He", "F", "S", "Cl", "Ar", "I"], "about": "Calculated in VASP, in an ideal crystal, at r²SCAN's structures, which began from learned potentials' searches. The other methods are single points. We found no sound measurement for this sort of guest and host, so these values are unchecked."}, {"for": ["B", "O"], "about": "Calculated in VASP, in an ideal crystal, at r²SCAN's structures, which began from learned potentials' searches. The other methods are single points. A check against measurements of B, C, N or O in compounds had too few cases for a verdict."}], "members": [{"member": "H", "r²SCAN": -8.4, "r²SCAN+rVV10": -8.5, "PBEsol": -8.4, "RPBE": -8.0}, {"member": "He", "note": "With vacancies in equilibrium, r²SCAN has at most about 10^-3 of the guests as interstitials at 400 °C.", "r²SCAN": -9.1, "r²SCAN+rVV10": -9.2, "PBEsol": -9.0, "RPBE": -8.1}, {"member": "B", "note": "Its own record lists a doubt.", "r²SCAN": -11.8, "r²SCAN+rVV10": -11.7, "PBEsol": -11.2, "RPBE": -11.6}, {"member": "O", "r²SCAN": -23.6, "r²SCAN+rVV10": -23.9, "PBEsol": -22.6, "RPBE": -20.2}, {"member": "F", "r²SCAN": -14.9, "r²SCAN+rVV10": -15.1, "PBEsol": -14.8, "RPBE": -13.4}, {"member": "S", "note": "With vacancies in equilibrium, r²SCAN has at most about 10^-1 of the guests as interstitials at 400 °C. Its own record lists a doubt.", "r²SCAN": -14.4, "r²SCAN+rVV10": -14.4, "PBEsol": -13.4, "RPBE": -13.3}, {"member": "Cl", "note": "With vacancies in equilibrium, r²SCAN has at most about 10^-5 of the guests as interstitials at 400 °C.", "r²SCAN": -16.8, "r²SCAN+rVV10": -17.0, "PBEsol": -16.2, "RPBE": -14.8}, {"member": "Ar", "note": "With vacancies in equilibrium, r²SCAN has at most about 10^-19 of the guests as interstitials at 400 °C. Its own record lists a doubt.", "r²SCAN": -11.5, "r²SCAN+rVV10": -11.7, "PBEsol": -11.6, "RPBE": -9.8}, {"member": "I", "note": "In its lowest form the guest has taken a host atom's site, and pushed that atom out. In the lowest interstitial at least one of the host's atoms has left its own site, which may take a high barrier. The values assume that such an atom stays near, though it may go off altogether and leave the guest with a vacancy. With vacancies in equilibrium, r²SCAN has at most about 10^-17 of the guests as interstitials at 400 °C. Its own record lists a doubt.", "r²SCAN": -12.3, "r²SCAN+rVV10": -12.3, "PBEsol": -11.7, "RPBE": -12.2}], "agreement": {"margin": 0.3, "all methods": {"on_each_member's_sign": {"agree": 9, "disagree": 0}, "on_each_pair's_order": {"agree": 32, "disagree": 1, "too_close_to_tell": 3}}, "r²SCAN+rVV10 against r²SCAN": {"on_each_member's_sign": {"agree": 9, "disagree": 0}, "on_each_pair's_order": {"agree": 35, "disagree": 0, "too_close_to_tell": 1}, "mean_difference": -0.111, "mean_absolute_difference_as_percent_of_the_mean_size": 1.0, "mean_absolute_difference_in_changes_between_members_as_percent_of_their_mean_size": 2.9}, "PBEsol against r²SCAN": {"on_each_member's_sign": {"agree": 9, "disagree": 0}, "on_each_pair's_order": {"agree": 34, "disagree": 0, "too_close_to_tell": 2}, "mean_difference": 0.433, "mean_absolute_difference_as_percent_of_the_mean_size": 3.3, "mean_absolute_difference_in_changes_between_members_as_percent_of_their_mean_size": 9.5}, "RPBE against r²SCAN": {"on_each_member's_sign": {"agree": 9, "disagree": 0}, "on_each_pair's_order": {"agree": 33, "disagree": 0, "too_close_to_tell": 3}, "mean_difference": 1.27, "mean_absolute_difference_as_percent_of_the_mean_size": 9.3, "mean_absolute_difference_in_changes_between_members_as_percent_of_their_mean_size": 23.3}}}]}